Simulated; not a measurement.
{"property": "hyperfine couplings of a paramagnetic defect, as ESR and ENDOR would see them", "host": "wurtzite ZnO", "formula": "ZnO", "defect": "Mg on a site of Zn next to a vacancy of Zn", "symbol": "Mg_Zn–v_Zn", "charge": 0, "spin_S": "1", "method": "Every coupling is calculated by DFT, and not measured, in the plane-wave PAW program VASP 6.6.1 (a patched build), with the tensors as in Szász, Hornos, Marsman and Gali (Phys. Rev. B 88, 075202). Each is under its method's name: the screened hybrid HSE06; DD-PBE0, an unscreened hybrid with a share of 1/ε∞ = 0.229 of exact exchange (with ε∞ from r²SCAN in our DFT code); the meta-GGA r²SCAN; or the GGA PBEsol. With less exact exchange a trapped carrier tends to spread further. The cell has 140 sites, on r²SCAN's lattice from our DFT code, with the Γ point alone, a cutoff of 405 eV and the PAW files Mg_pv, O and Zn_GW. The starting structure and the spin came from an earlier search over sites, shapes and spins, in r²SCAN and HSE06 in our DFT code. HSE06 relaxed it at that spin, aiming at forces under 0.05 eV/Å. Each method was then made self-consistent at that one structure and spin, from HSE06's orbitals. To show the one k-point's error, which is probably smaller in the hybrids, PBEsol was also run on a 2×2×2 Monkhorst–Pack mesh. The contact term includes VASP's perturbative term for the core's polarisation at O, which VASP finds with a GGA's potential in every method. It leaves out the frozen core's polarisation at Mg and Zn. No zero-field splitting is given, since this method can't give one for spins on heavier atoms or on separate anions. The calculation is scalar-relativistic, with no spin–orbit coupling, and so has no g shift and no orbital term. It has no vibrations either. Nuclear spins, moments and abundances are from EasySpin's table, after Stone (IAEA INDC(NDS)-0658 and 0650). For Zn the quadrupole moment is from Stone's later table (INDC(NDS)-0833).", "lab_check": "For nuclei other than transition-metal guests' own, the method passed its check against 73 measured couplings of 45 centres: HSE06's median error in a coupling's size was 7%, with 65 within 30%. DD-PBE0's was 7%, r²SCAN's 10% and PBEsol's 19%. HSE06's median error in 16 measured quadrupole couplings' sizes was 8%, and 58 of 71 centres had the point group of their source's model. Signs weren't checked, and many of the measured values were read from abstracts or from others' tables. Another 8 measured centres have no finished calculation.", "known_error": "In tests in HSE06 on a few centres, the largest coupling of the atom with the most spin changed by up to 7% in a cell twice as large (5 centres, in SiC, AlN, Si₃N₄ and HfO₂), by up to 3% with a higher cutoff and finer grids (9 centres), and by under 1% when relaxed further (10). In the first two of those tests, weaker couplings changed by up to 11% and 6%. All of those were at the Γ point. For five more centres in smaller cells of InGaZnO₄, In₂O₃ and ZnO, three of them at a mean-value point, the higher cutoff and finer grids changed none by over 4%. In narrower gaps the spin reaches further, and the errors are larger: for Se⁺ in Si, in PBEsol, 512 sites on a mesh changed the nearest Si's coupling by about 20%, and a weaker one by over a factor of two. Each PAW file was tested on a few small radicals or free ions, against all-electron X2C in PySCF in the same functional, with the coupling's operator by our own code. Each isotope below has VASP's error in a for the worst test with s-like spin, and for the worst with pure p or d spin, whose a comes from polarisation alone, where there was such a test. Those errors are percentages of the all-electron HSE06 value, and a positive one lies on the side away from zero. With p or d spin, much of r²SCAN's and PBEsol's difference from HSE06 in a is this error in the core's treatment, so b and the atoms' spins compare the functionals more fairly. The field gradients weren't tested in that way. Quadrupole couplings of B, Zn, Ga, Ge and In may be somewhat off. Searching 61 defects again, with three times the random moves, found a lower state at 7 of their 183 stable charges (4%).", "definitions": "Couplings are for H = S·A·I, with the state's whole spin S, and include the sign of the isotope's magnetic moment. The isotropic part a is the contact term. The axial part b is half of the dipolar principal value of largest size, so an axial tensor has a + 2b along its axis and a − b across it. At g = 2, 28.0 MHz splits a line by 1 mT. Vzz is the electric field gradient's principal value of largest size, and η is |Vxx − Vyy|/|Vzz|. In the methods other than HSE06, b and Vzz are from the principal values whose axes lie nearest to HSE06's. An atom's spin is the net spin, in electrons, of all the space that is nearer to it than to any other atom, so a vacancy's is shared among its neighbours. The parts by angular momentum are those within its PAW sphere, which misses much of a diffuse orbital and can take in some of a neighbour's. Places are in Å from the defect's middle. They and the axes are in the Cartesian frame of the primitive cell below. A small v is a vacancy.", "notes": ["In PBEsol on the mesh a level is partly filled, or a filled one lies above an empty one, so there the state isn't a gapped ground state at this spin."], "structure_in_HSE06": {"in_words": "One Mg lies on a 4-fold site of Zn, with 4 O at 1.89 to 1.98 Å. A 4-fold site of Zn is empty, 3.21 Å from the Mg.", "atoms_as_element_x_y_z_spin": ["Mg 0.00 -0.93 1.31 0.00", "O 0.03 0.90 0.84 0.04", "O -1.61 -1.87 0.69 0.00", "O 1.62 -1.88 0.69 0.00", "O 0.00 -0.97 3.28 0.00", "O -1.68 1.90 -1.97 0.04", "O 1.83 1.99 -2.02 0.85", "O 0.00 -1.19 -2.02 0.85"]}, "spin_on_all_atoms_by_element": {"HSE06": {"Mg": 0.0, "O": 1.97, "Zn": 0.03}, "DD-PBE0": {"Mg": 0.0, "O": 1.96, "Zn": 0.04}, "r²SCAN": {"Mg": 0.0, "O": 1.83, "Zn": 0.17}, "PBEsol": {"Mg": 0.0, "O": 1.73, "Zn": 0.27}, "PBEsol on the mesh": {"Mg": 0.0, "O": 1.75, "Zn": 0.25}}, "isotopes": {"²⁵Mg": {"I": "5/2", "γ/2π_MHz/T": -2.608, "Q_barn": 0.199, "natural_abundance_percent": 10.0, "tests_on_radicals": {"with s-like spin": {"all_electron_a_in_HSE06_MHz": -177, "VASP's_error_percent": {"HSE06": 0, "r²SCAN": -6, "PBEsol": 0}}, "VASP's_error_in_b_in_HSE06_percent": 1}}, "¹⁷O": {"I": "5/2", "γ/2π_MHz/T": -5.774, "Q_barn": -0.0256, "natural_abundance_percent": 0.038, "tests_on_radicals": {"with s-like spin": {"all_electron_a_in_HSE06_MHz": -275, "VASP's_error_percent": {"HSE06": 3, "r²SCAN": 15, "PBEsol": 6}}, "with pure p spin": {"all_electron_a_in_HSE06_MHz": -58.8, "VASP's_error_percent": {"HSE06": 5, "r²SCAN": 69, "PBEsol": 19}}, "VASP's_error_in_b_in_HSE06_percent": 2}}, "⁶⁷Zn": {"I": "5/2", "γ/2π_MHz/T": 2.669, "Q_barn": 0.122, "natural_abundance_percent": 4.1, "tests_on_radicals": {"with s-like spin": {"all_electron_a_in_HSE06_MHz": 577, "VASP's_error_percent": {"HSE06": -2, "r²SCAN": -1, "PBEsol": 0}}, "VASP's_error_in_b_in_HSE06_percent": 3}}}, "about_the_shells": "No symmetry was imposed on the runs. The approximate point group has those of the crystal's operations that keep the nearby atoms within 0.07 Å (0.2 Å in a flexible network, if its bonds match), and the main spins and their couplings within 15%, in HSE06 or on a mesh if one was run. Spins and tensors are averaged over it, since the supercell and its k-point often have less symmetry than the defect. Where they split like nuclei by more than that, the group found is too low. A shell is the nuclei of one element that lie about as far from the defect's middle and whose principal values match within about 5% of the largest, by symmetry or by chance. Its values are their mean, and its place, neighbours and axis are those of one of them. Only the defect's own atoms, those with the most spin and the most strongly coupled are given, and none that lies nearly as close to the defect's image in the next cell. The values are for one frozen structure, whose spin can be gathered on fewer atoms than ESR finds. A real centre that hops or tunnels between like distortions shows their average, and one on another of the host's sites may differ.", "approximate_point_group": "C1", "shells": [{"nucleus": "²⁵Mg", "count": 1, "role": "the defect's own", "place_Å": "0.00 -0.93 1.31", "from_the_nearest_atom_with_the_most_spin_Å": 3.33, "neighbours": "4 O at 1.89 to 1.98 Å", "spin_on_each_atom": {"HSE06": -0.001, "DD-PBE0": -0.001, "r²SCAN": -0.001, "PBEsol": 0.0, "PBEsol on the mesh": 0.0}, "isotropic_a_MHz": {"HSE06": 0.12, "DD-PBE0": 0.13, "r²SCAN": 0.28, "PBEsol": 0.24, "PBEsol on the mesh": 0.32}, "axial_b_MHz": {"HSE06": -0.05, "DD-PBE0": -0.05, "r²SCAN": -0.03, "PBEsol": -0.03, "PBEsol on the mesh": -0.03}, "principal_values_in_HSE06_MHz": [0.2, 0.15, 0.02], "axis_of_b_in_HSE06": "-0.09 -0.19 0.98", "quadrupole_coupling_eQVzz/h_MHz": {"HSE06": -6.3, "DD-PBE0": -6.2, "r²SCAN": -6.02, "PBEsol": -5.69, "PBEsol on the mesh": -5.54}, "η_in_HSE06": 0.18}, {"nucleus": "¹⁷O", "count": 1, "role": "the one with the most spin in HSE06", "place_Å": "0.00 -1.19 -2.02", "neighbours": "3 Zn at 2.01 Å", "spin_on_each_atom": {"HSE06": 0.849, "DD-PBE0": 0.833, "r²SCAN": 0.556, "PBEsol": 0.41, "PBEsol on the mesh": 0.439}, "spin_in_its_sphere_in_HSE06": {"s": 0.013, "p": 0.676}, "isotropic_a_MHz": {"HSE06": -27.4, "DD-PBE0": -26.1, "r²SCAN": -34.4, "PBEsol": -8.64, "PBEsol on the mesh": -9.34}, "core's_part_of_a_in_HSE06_MHz": 53.8, "axial_b_MHz": {"HSE06": -62.3, "DD-PBE0": -61.3, "r²SCAN": -40.8, "PBEsol": -28.0, "PBEsol on the mesh": -30.3}, "principal_values_in_HSE06_MHz": [-152, 35.0, 34.8], "axis_of_b_in_HSE06": "-0.03 0.94 0.34", "quadrupole_coupling_eQVzz/h_MHz": {"HSE06": -13.1, "DD-PBE0": -12.8, "r²SCAN": -6.54, "PBEsol": -2.79, "PBEsol on the mesh": -3.4}, "η_in_HSE06": 0.01}, {"nucleus": "¹⁷O", "count": 1, "place_Å": "1.83 1.99 -2.02", "from_the_nearest_atom_with_the_most_spin_Å": 3.66, "neighbours": "3 Zn at 2.00 to 2.01 Å", "spin_on_each_atom": {"HSE06": 0.848, "DD-PBE0": 0.832, "r²SCAN": 0.556, "PBEsol": 0.413, "PBEsol on the mesh": 0.437}, "spin_in_its_sphere_in_HSE06": {"s": 0.013, "p": 0.675}, "isotropic_a_MHz": {"HSE06": -27.3, "DD-PBE0": -26.0, "r²SCAN": -34.2, "PBEsol": -8.6, "PBEsol on the mesh": -9.18}, "core's_part_of_a_in_HSE06_MHz": 53.7, "axial_b_MHz": {"HSE06": -62.2, "DD-PBE0": -61.2, "r²SCAN": -40.7, "PBEsol": -27.8, "PBEsol on the mesh": -29.9}, "principal_values_in_HSE06_MHz": [-152, 35.0, 34.8], "axis_of_b_in_HSE06": "0.83 0.44 -0.34", "quadrupole_coupling_eQVzz/h_MHz": {"HSE06": -13.1, "DD-PBE0": -12.7, "r²SCAN": -6.49, "PBEsol": -2.76, "PBEsol on the mesh": -3.28}, "η_in_HSE06": 0.0}, {"nucleus": "⁶⁷Zn", "count": 1, "place_Å": "3.30 0.88 -1.25", "from_the_nearest_atom_with_the_most_spin_Å": 3.97, "neighbours": "4 O at 1.94 to 2.00 Å", "spin_on_each_atom": {"HSE06": 0.006, "DD-PBE0": 0.006, "r²SCAN": 0.013, "PBEsol": 0.017, "PBEsol on the mesh": 0.016}, "spin_in_its_sphere_in_HSE06": {"s": -0.005, "p": -0.006, "d": 0.017}, "isotropic_a_MHz": {"HSE06": -9.87, "DD-PBE0": -9.87, "r²SCAN": -10.3, "PBEsol": -7.78, "PBEsol on the mesh": -7.58}, "axial_b_MHz": {"HSE06": -0.95, "DD-PBE0": -0.99, "r²SCAN": -1.17, "PBEsol": -1.07, "PBEsol on the mesh": -1.07}, "principal_values_in_HSE06_MHz": [-11.8, -9.14, -8.69], "axis_of_b_in_HSE06": "-0.01 0.58 0.81", "quadrupole_coupling_eQVzz/h_MHz": {"HSE06": 13.6, "DD-PBE0": 13.5, "r²SCAN": 10.7, "PBEsol": 9.24, "PBEsol on the mesh": 9.45}, "η_in_HSE06": 0.33}, {"nucleus": "⁶⁷Zn", "count": 1, "place_Å": "1.70 -1.91 -1.25", "from_the_nearest_atom_with_the_most_spin_Å": 2.01, "neighbours": "4 O at 1.94 to 2.01 Å", "spin_on_each_atom": {"HSE06": 0.005, "DD-PBE0": 0.006, "r²SCAN": 0.011, "PBEsol": 0.015, "PBEsol on the mesh": 0.015}, "spin_in_its_sphere_in_HSE06": {"s": -0.005, "p": -0.006, "d": 0.016}, "isotropic_a_MHz": {"HSE06": -9.54, "DD-PBE0": -9.56, "r²SCAN": -9.74, "PBEsol": -7.27, "PBEsol on the mesh": -7.25}, "axial_b_MHz": {"HSE06": -0.91, "DD-PBE0": -0.94, "r²SCAN": -1.08, "PBEsol": -1.0, "PBEsol on the mesh": -1.04}, "principal_values_in_HSE06_MHz": [-11.4, -8.87, -8.39], "axis_of_b_in_HSE06": "-0.50 -0.28 0.82", "quadrupole_coupling_eQVzz/h_MHz": {"HSE06": 14.4, "DD-PBE0": 14.3, "r²SCAN": 11.2, "PBEsol": 9.76, "PBEsol on the mesh": 10.0}, "η_in_HSE06": 0.32}, {"nucleus": "⁶⁷Zn", "count": 1, "place_Å": "1.59 3.83 -1.25", "from_the_nearest_atom_with_the_most_spin_Å": 5.31, "neighbours": "4 O at 1.94 to 2.01 Å", "spin_on_each_atom": {"HSE06": 0.004, "DD-PBE0": 0.005, "r²SCAN": 0.01, "PBEsol": 0.015, "PBEsol on the mesh": 0.015}, "spin_in_its_sphere_in_HSE06": {"s": -0.004, "p": -0.006, "d": 0.015}, "isotropic_a_MHz": {"HSE06": -8.86, "DD-PBE0": -8.88, "r²SCAN": -9.44, "PBEsol": -7.41, "PBEsol on the mesh": -7.35}, "axial_b_MHz": {"HSE06": -0.81, "DD-PBE0": -0.84, "r²SCAN": -0.94, "PBEsol": -0.91, "PBEsol on the mesh": -0.92}, "principal_values_in_HSE06_MHz": [-10.5, -8.42, -7.68], "axis_of_b_in_HSE06": "0.48 -0.26 0.84", "quadrupole_coupling_eQVzz/h_MHz": {"HSE06": 14.1, "DD-PBE0": 14.0, "r²SCAN": 11.3, "PBEsol": 10.1, "PBEsol on the mesh": 10.1}, "η_in_HSE06": 0.44}, {"nucleus": "⁶⁷Zn", "count": 1, "place_Å": "-0.01 -0.91 -4.01", "from_the_nearest_atom_with_the_most_spin_Å": 2.01, "neighbours": "4 O at 1.93 to 2.01 Å", "spin_on_each_atom": {"HSE06": 0.008, "DD-PBE0": 0.009, "r²SCAN": 0.015, "PBEsol": 0.019, "PBEsol on the mesh": 0.02}, "spin_in_its_sphere_in_HSE06": {"s": -0.005, "p": -0.006, "d": 0.019}, "isotropic_a_MHz": {"HSE06": -9.09, "DD-PBE0": -9.13, "r²SCAN": -9.82, "PBEsol": -7.24, "PBEsol on the mesh": -7.46}, "axial_b_MHz": {"HSE06": 1.1, "DD-PBE0": 1.15, "r²SCAN": 1.32, "PBEsol": 1.13, "PBEsol on the mesh": 1.23}, "principal_values_in_HSE06_MHz": [-10.4, -9.98, -6.89], "axis_of_b_in_HSE06": "0.00 -0.70 0.71", "quadrupole_coupling_eQVzz/h_MHz": {"HSE06": 13.5, "DD-PBE0": 13.3, "r²SCAN": 8.49, "PBEsol": 6.48, "PBEsol on the mesh": 6.9}, "η_in_HSE06": 0.08}, {"nucleus": "⁶⁷Zn", "count": 1, "place_Å": "1.58 1.86 -4.01", "from_the_nearest_atom_with_the_most_spin_Å": 3.97, "neighbours": "4 O at 1.93 to 2.01 Å", "spin_on_each_atom": {"HSE06": 0.007, "DD-PBE0": 0.009, "r²SCAN": 0.015, "PBEsol": 0.019, "PBEsol on the mesh": 0.02}, "spin_in_its_sphere_in_HSE06": {"s": -0.005, "p": -0.006, "d": 0.018}, "isotropic_a_MHz": {"HSE06": -9.06, "DD-PBE0": -9.12, "r²SCAN": -9.75, "PBEsol": -7.27, "PBEsol on the mesh": -7.48}, "axial_b_MHz": {"HSE06": 1.09, "DD-PBE0": 1.13, "r²SCAN": 1.26, "PBEsol": 1.07, "PBEsol on the mesh": 1.2}, "principal_values_in_HSE06_MHz": [-10.3, -9.96, -6.89], "axis_of_b_in_HSE06": "0.60 0.35 0.72", "quadrupole_coupling_eQVzz/h_MHz": {"HSE06": 13.9, "DD-PBE0": 13.7, "r²SCAN": 8.89, "PBEsol": 6.96, "PBEsol on the mesh": 7.29}, "η_in_HSE06": 0.09}], "agreement_between_methods": {"about": "Each is against HSE06. The overlap is 1 − Σ|s − s′|/Σ(|s| + |s′|) over all atoms, and is 1 where their spins are the same. The counts and the mean are over the shells above that have a principal value of 5 MHz or more in HSE06, and the mean is of the changes' sizes, in the principal value whose axis lies nearest to that of HSE06's largest. DD-PBE0 has nearly HSE06's share of exact exchange in this host, so their agreement is little test.", "DD-PBE0": {"overlap_of_the_atoms'_spins": 0.98, "shells_with_the_same_sign_of_a": "7 of 7", "same_strongest_shell": true, "mean_change_in_the_largest_principal_value_percent": 1}, "r²SCAN": {"overlap_of_the_atoms'_spins": 0.71, "shells_with_the_same_sign_of_a": "7 of 7", "same_strongest_shell": true, "mean_change_in_the_largest_principal_value_percent": 11}, "PBEsol": {"overlap_of_the_atoms'_spins": 0.57, "shells_with_the_same_sign_of_a": "7 of 7", "same_strongest_shell": true, "mean_change_in_the_largest_principal_value_percent": 30}}, "host_crystal": {"space_group": "P6_3mc", "primitive_cell_Å": ["3.2354 0.0000 0.0000", "-1.6177 2.8020 0.0000", "0.0000 0.0000 5.2115"], "supercell_matrix": [[2, 4, -1], [1, -3, -1], [-4, -3, -1]], "nearest_image_Å": 12.4}, "run_times": ["a rough start in PBEsol or PBEsol+U, an HSE06 relaxation, and the couplings in HSE06 and then in the three other methods, and in PBEsol on a mesh, in VASP (139 atoms): 4,781 s on 32 vCPUs (AMD EPYC)."]}